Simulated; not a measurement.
{"guest": "H", "face": "TiSi(210)", "about": "H on the face and between the atoms under it. That bears on whether it gathers at the face of a growing film of TiSi, or is buried in it. The face was cut from the crystal with a = 6.52, b = 3.63, c = 4.99 Å, with Si and Ti outermost.", "coverage": "1 H atom in the cell, or 1.0 on each nm²", "method": "Plane-wave PAW DFT in VASP 6.6.1, with its usual datasets at 450 eV. rev-vdW-DF2 made the structures, from the proposals of the learned potential PET-MAD. RPBE, BEEF-vdW and r²SCAN+rVV10 are single points on those, with all lengths scaled to each one's own lattice. The face is an ideal one, in a small cell with no other defect, and energies are electronic unless they say otherwise. The slab is Ti40Si40, 10.6 Å thick with its lowest 24 atoms held, in a cell of 0.97 nm² by 24 Å. Its k-mesh is 2×2 shifted for structures and 3×4 shifted for energies, which are extrapolated from a Gaussian smearing of 0.2 eV, and have a dipole correction. The slab's runs have no spin, and each state was tested for a magnet from one start in rev-vdW-DF2. Against rev-vdW-DF2's, lengths are +1.0% in RPBE, +0.1% in BEEF-vdW, -0.2% in r²SCAN+rVV10. A depth is measured from the surface that a ball of radius 4 Å traces as it rolls over the film's nuclei. An atom is on the face where that is negative, shallow down to 2.15 Å, and deep from there to 4.3 Å.", "search": "PET-MAD relaxed 224 starts of the atom, on the face and under it, and found 17 minima that leave the other atoms on their sites. DFT relaxed the lowest few of each zone. A zone's state is the lowest that ended there. Any structure in which whole planes of the film had slid was set aside, even if lower, since these values are for the unfaulted film. PET-MAD then tried 15 bands between near minima, and 48 pushes of the atom. A top is the highest saddle that DFT converged on the lowest route that was found between two states, and was followed down on both sides. A route may begin at any site on the face whose depth is less than −0.8 Å, since moves along the face are taken to be easier. A lower state or route may exist, and a hop this near the face needn't have the bulk's barrier.", "known_errors": ["Our check against measurements, mostly quoted ones, had only lone atoms in pure metals, with no halogen and only two on a lattice site. It added the interstitials' zero-point energies. For the deepest H's energy against the enthalpy of solution in the bulk, in 14 cases (H), rev-vdW-DF2 was off by a mean 0.11 eV (24% of their mean size), and by 21% in the changes between them, which met our mark. The first figure is 42% in RPBE, 52% in BEEF-vdW and 23% in r²SCAN+rVV10. For the face's state against the deepest, beside the enthalpy of segregation, in 15 cases (C, S, Si and H), rev-vdW-DF2 was off by a mean 0.29 eV (23% of their mean size), and by 56% in the changes between them, which missed our mark. The first figure is 25% in RPBE, 25% in BEEF-vdW and 30% in r²SCAN+rVV10. Those on a lattice site were off by 0.70 eV (50%) and 0.75 eV (79%), against measurements that we had marked beforehand as weak.", "For the barriers against measured ones, most of which are of diffusion in the bulk and were set beside the inner hop's, in 15 cases (C, H, N and O), rev-vdW-DF2 was off by a mean 0.24 eV (18% of their mean size), and by 34% in the changes between them, which missed our mark. The first figure is 17% in RPBE, 19% in BEEF-vdW and 19% in r²SCAN+rVV10.", "In random samples, the differences between a case's states and tops moved by a mean 0.01 eV (1% of their mean size) and at most 0.10 eV, in 174 cases, with two more k-points each way in rev-vdW-DF2. Lone atoms' formation energies then moved by a mean 0.01 eV (1% of their mean size) and at most 0.14 eV, in 171 cases. The Bader charges' grid wasn't tested.", "Our DFT code, a second code with its own datasets, differed on the energies between states and tops by a mean 0.02 eV (1% of their mean size) and at most 0.14 eV, in 122 cases, and in r²SCAN+rVV10 by a mean 0.02 eV (1% of their mean size) and at most 0.15 eV, in 122 cases. It didn't repeat the formation energies.", "On lattice sites, a larger slab moved those differences in rev-vdW-DF2 by a mean 0.11 eV (13% of their mean size) and at most 0.53 eV, in 18 cases, and the formation energies by a mean 0.09 eV (5% of their mean size) and at most 0.59 eV, in 20 cases.", "Between the atoms, a larger slab moved those differences in rev-vdW-DF2 by a mean 0.08 eV (4% of their mean size) and at most 0.37 eV, in 9 cases, and the formation energies by a mean 0.05 eV (4% of their mean size) and at most 0.20 eV, in 9 cases.", "With three times the starts, on the same potential, 1 of 119 states and 1 of 15 tops were new or over 0.05 eV lower."], "states": {"on the face": {"formation_energy_eV": {"from": "½ H2, in the gas", "rev-vdW-DF2": -0.25, "RPBE": -0.08, "BEEF-vdW": -0.09, "r²SCAN+rVV10": -0.27, "range": "0.19 eV, 110% of their mean size", "signs": "agree"}, "in_rev-vdW-DF2": {"depth_Å": -1.27, "height_over_the_clean_face's_outermost_atoms_Å": 0.44, "nearest_neighbours_Å": {"Si": [1.77], "Ti": [1.94, 1.97]}, "bader_charge_e": -0.6, "largest_move_of_a_film_atom_Å": 0.14, "strain_energy_of_the_film_without_its_guests_on_the_structures_mesh_eV": 0.07, "wavenumbers_cm-1": "667 924 1190", "it_and_its_neighbours_Å": "H 0.00 0.00 0.44; Si 0.40 1.66 -0.05; Ti -1.73 0.25 -0.41; Ti 1.09 -1.03 -0.84"}}, "shallow": {"formation_energy_eV": {"from": "½ H2, in the gas", "rev-vdW-DF2": -0.17, "RPBE": 0.04, "BEEF-vdW": 0.05, "r²SCAN+rVV10": -0.17, "range": "0.22 eV, 205% of their mean size", "signs": "differ"}, "energy_over_that_on_the_face_eV": {"rev-vdW-DF2": 0.08, "RPBE": 0.13, "BEEF-vdW": 0.14, "r²SCAN+rVV10": 0.1, "range": "0.06 eV, 53% of their mean size", "signs": "agree"}, "in_rev-vdW-DF2": {"depth_Å": 0.89, "height_over_the_clean_face's_outermost_atoms_Å": -1.73, "nearest_neighbours_Å": {"Ti": [1.91, 1.95, 1.96, 2.02]}, "bader_charge_e": -0.55, "largest_move_of_a_film_atom_Å": 0.08, "strain_energy_of_the_film_without_its_guests_on_the_structures_mesh_eV": 0.06, "wavenumbers_cm-1": "885 1044 1111", "it_and_its_neighbours_Å": "H 0.00 0.00 -1.73; Ti -0.54 -1.31 -0.45; Ti -1.31 -0.32 -3.14; Ti 0.07 1.75 -0.85; Ti 1.79 -0.15 -2.66"}}, "deep": {"formation_energy_eV": {"from": "½ H2, in the gas", "rev-vdW-DF2": 0.08, "RPBE": 0.28, "BEEF-vdW": 0.29, "r²SCAN+rVV10": 0.08, "range": "0.21 eV, 115% of their mean size", "signs": "agree"}, "energy_over_that_on_the_face_eV": {"rev-vdW-DF2": 0.33, "RPBE": 0.36, "BEEF-vdW": 0.37, "r²SCAN+rVV10": 0.35, "range": "0.04 eV, 11% of their mean size", "signs": "agree"}, "in_rev-vdW-DF2": {"depth_Å": 3.36, "height_over_the_clean_face's_outermost_atoms_Å": -4.14, "nearest_neighbours_Å": {"Ti": [1.97, 1.99, 2.02, 2.06], "Si": [2.4]}, "bader_charge_e": -0.52, "largest_move_of_a_film_atom_Å": 0.08, "strain_energy_of_the_film_without_its_guests_on_the_structures_mesh_eV": 0.08, "wavenumbers_cm-1": "748 921 1030", "it_and_its_neighbours_Å": "H 0.00 0.00 -4.14; Ti 1.01 0.89 -2.70; Ti -1.43 0.99 -5.12; Ti -0.93 -1.50 -3.17; Ti 1.42 -0.33 -5.58; Si 1.68 -1.52 -3.33"}}}, "barriers": {"rates": "By transition-state theory for one atom, at kT/h over the highest in free energy of the top and the two states, with no tunnelling or count of equivalent paths. Only that atom vibrates, harmonically and as in rev-vdW-DF2, with modes under 50 cm⁻¹ raised to that. At a top it has the two modes across its own motion.", "°C": [200, 300, 400], "from the face to the shallow state": {"route": "PET-MAD's route has 1 saddle. DFT tried the tops of 2 routes.", "inward": {"barrier_eV": {"rev-vdW-DF2": 0.49, "RPBE": 0.51, "BEEF-vdW": 0.53, "r²SCAN+rVV10": 0.54, "range": "0.05 eV, 10% of their mean size"}, "rev-vdW-DF2_zero_point_change_to_the_top_eV": 0.01, "rev-vdW-DF2_prefactor_at_300_°C_per_s": "8.9e+12", "log10_rate_constant_per_s": {"rev-vdW-DF2": [7.6, 8.5, 9.2], "RPBE": [7.4, 8.4, 9.1], "BEEF-vdW": [7.1, 8.2, 8.9], "r²SCAN+rVV10": [7.1, 8.1, 8.9], "range": [0.5, 0.4, 0.3]}}, "outward": {"barrier_eV": {"rev-vdW-DF2": 0.41, "RPBE": 0.38, "BEEF-vdW": 0.39, "r²SCAN+rVV10": 0.44, "range": "0.06 eV, 15% of their mean size"}, "rev-vdW-DF2_zero_point_change_to_the_top_eV": 0.0, "rev-vdW-DF2_prefactor_at_300_°C_per_s": "9.9e+12", "log10_rate_constant_per_s": {"rev-vdW-DF2": [8.7, 9.5, 10.0], "RPBE": [8.9, 9.7, 10.2], "BEEF-vdW": [8.8, 9.6, 10.1], "r²SCAN+rVV10": [8.3, 9.2, 9.8], "range": [0.6, 0.5, 0.4]}}, "top_in_rev-vdW-DF2": {"depth_Å": -0.17, "height_over_the_clean_face's_outermost_atoms_Å": -0.59, "nearest_neighbours_Å": {"Si": [1.68], "Ti": [1.79, 1.8]}, "bader_charge_e": -0.72, "largest_move_of_a_film_atom_Å": 0.2, "strain_energy_of_the_film_without_its_guests_on_the_structures_mesh_eV": 0.16, "wavenumbers_cm-1": "1149 1820", "it_and_its_neighbours_Å": "H 0.00 0.00 -0.59; Si 0.41 1.47 0.12; Ti -1.78 0.06 -0.41; Ti 1.20 -1.32 -0.85"}, "minima_on_its_two_sides_in_rev-vdW-DF2": {"outer": {"is": "on the face", "depth_Å": -1.27, "eV_against_the_top_on_the_structures_mesh": -0.49}, "inner": {"is": "shallow", "depth_Å": 0.9, "eV_against_the_top_on_the_structures_mesh": -0.41}}}, "from the shallow state to the deep state": {"route": "PET-MAD's route has 1 saddle. DFT tried the tops of 3 routes.", "inward": {"barrier_eV": {"rev-vdW-DF2": 0.9, "RPBE": 0.85, "BEEF-vdW": 0.88, "r²SCAN+rVV10": 0.92, "range": "0.07 eV, 8% of their mean size"}, "rev-vdW-DF2_zero_point_change_to_the_top_eV": 0.0, "rev-vdW-DF2_prefactor_at_300_°C_per_s": "1.1e+13", "log10_rate_constant_per_s": {"rev-vdW-DF2": [3.4, 5.1, 6.3], "RPBE": [3.9, 5.5, 6.7], "BEEF-vdW": [3.6, 5.3, 6.5], "r²SCAN+rVV10": [3.2, 5.0, 6.2], "range": [0.7, 0.5, 0.5]}}, "outward": {"barrier_eV": {"rev-vdW-DF2": 0.66, "RPBE": 0.62, "BEEF-vdW": 0.65, "r²SCAN+rVV10": 0.67, "range": "0.05 eV, 8% of their mean size"}, "rev-vdW-DF2_zero_point_change_to_the_top_eV": 0.02, "rev-vdW-DF2_prefactor_at_300_°C_per_s": "9.6e+12", "log10_rate_constant_per_s": {"rev-vdW-DF2": [5.7, 7.0, 8.0], "RPBE": [6.1, 7.4, 8.2], "BEEF-vdW": [5.8, 7.1, 8.0], "r²SCAN+rVV10": [5.6, 6.9, 7.9], "range": [0.5, 0.5, 0.3]}}, "top_in_rev-vdW-DF2": {"depth_Å": 2.18, "height_over_the_clean_face's_outermost_atoms_Å": -3.03, "nearest_neighbours_Å": {"Ti": [1.71, 1.71], "Si": [1.74]}, "bader_charge_e": -0.65, "largest_move_of_a_film_atom_Å": 0.1, "strain_energy_of_the_film_without_its_guests_on_the_structures_mesh_eV": 0.12, "wavenumbers_cm-1": "859 2166", "it_and_its_neighbours_Å": "H 0.00 0.00 -3.03; Ti -1.32 -1.08 -3.14; Ti 0.77 1.48 -2.65; Si 1.37 -1.01 -3.36"}, "minima_on_its_two_sides_in_rev-vdW-DF2": {"outer": {"is": "shallow", "depth_Å": 0.9, "eV_against_the_top_on_the_structures_mesh": -0.9}, "inner": {"is": "deep", "depth_Å": 3.36, "eV_against_the_top_on_the_structures_mesh": -0.65}}}}, "run_times": ["rev-vdW-DF2 single points on a crystal at several volumes in VASP (8 atoms): 549 s on 16 vCPUs (Intel Xeon).", "RPBE single points on a crystal at several volumes in VASP (8 atoms): 211 s on 16 vCPUs (Intel Xeon).", "BEEF-vdW single points on a crystal at several volumes in VASP (8 atoms): 566 s on 16 vCPUs (Intel Xeon).", "r²SCAN+rVV10 single points on a crystal at several volumes in VASP (8 atoms): 863 s on 16 vCPUs (AMD EPYC).", "a search with the learned potential PET-MAD, 6 runs (80 to 81 atoms): 8 to 726 s each on 16 vCPUs (AMD EPYC, Intel Xeon).", "rev-vdW-DF2 relaxation of a slab in VASP, with the learned potential PET-MAD choosing the steps, 13 runs (80 to 81 atoms): 565 to 1,482 s each on 16 vCPUs (AMD EPYC, Intel Xeon).", "rev-vdW-DF2 single point on a slab in VASP, with Bader's charges by critic2, 9 runs (80 to 81 atoms): 1,006 to 4,116 s each on 16 vCPUs (AMD EPYC, Intel Xeon).", "RPBE, BEEF-vdW and r²SCAN+rVV10 single points on a slab in VASP, 6 runs (80 to 81 atoms): 5,285 to 7,522 s each on 16 vCPUs (AMD EPYC, Intel Xeon).", "rev-vdW-DF2 test for spin in VASP (80 atoms): 1,394 s on 16 vCPUs (AMD EPYC).", "rev-vdW-DF2 test for spin, force constants of a guest, and single point without it in VASP, 5 runs (81 atoms): 2,588 to 4,085 s each on 16 vCPUs (AMD EPYC, Intel Xeon).", "rev-vdW-DF2 search for a saddle in VASP, with the learned potential PET-MAD choosing the steps, 8 runs (81 atoms): 930 to 3,803 s each on 16 vCPUs (AMD EPYC, Intel Xeon).", "rev-vdW-DF2 relaxations from a saddle's two sides in VASP, with the learned potential PET-MAD choosing the steps, 2 runs (81 atoms): 2,344 to 2,721 s each on 16 vCPUs (AMD EPYC, Intel Xeon).", "rev-vdW-DF2 band between two minima in VASP, with the learned potential PET-MAD choosing the steps (81 atoms): 4,273 s on 32 vCPUs (AMD EPYC).", "rev-vdW-DF2 relaxation of a molecule, and its single points in four functionals, in VASP (2 atoms): 132 s on 16 vCPUs (AMD EPYC)."]}